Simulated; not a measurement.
{"formula": "Sr10Mg5W4MoO30", "space_group": "P-1", "property": "relaxed structure and formation energy", "method": {"name": "r²SCAN", "program": "dft", "known_error": "On oxides and halides in our tests, it missed measured formation enthalpies by 0.07 eV per atom and volumes by 1% on average. Its competing phases and elements may have used any of our builds. Put on one zero, their energies agreed within 0.13 meV per atom in nine of ten, but about one magnetic run in fifty ended in another state."}, "notes": ["A learned potential took the relaxation's first steps, and DFT finished it. No distortion of lower symmetry was looked for, except any that an order of spins or orbitals brings, so the crystal may be unstable against one.", "The values with spin–orbit coupling rest on a further run, with no atom moved. All the others leave it out.", "The hull is built from a list of measured and predicted phases of these elements, in the same method. Most of those were relaxed by a learned potential and then loosely by DFT, which in a few left the potential's cell as it was.", "In our tests the cohesive energies of 22 transition metals missed by 0.4 eV per atom on average, and a compound carries its elements' errors in proportion.", "A label such as Sr1 counts that element's sites, in the structure's order.", "Our list of phases has no other structure of this formula, so none was compared.", "The relaxed crystal is itself among the listed phases, one from the Materials Project.", "The gap in r²SCAN is typically 20 to 30% too narrow, by our tests."], "caution": "Some of these results are doubtful; see the notes after them.", "values": {"formation_energy_eV_per_atom": -2.995, "energy_above_hull_meV_per_atom": 0, "cohesive_energy_eV_per_atom": 5.98, "band_gap_eV": 2.8, "density_g_per_cm3": 6.21, "volume_Å3_per_atom": 12.35, "magnetic_order": "none", "formation_energy_with_spin_orbit_eV_per_atom": -2.99, "band_gap_with_spin_orbit_eV": 2.8, "dimensions_of_bonding": 3, "is_polar": false, "nearest_neighbours_Å": {"Mo–O": 1.91, "W–O": 1.92, "Mg–O": 2.06, "Sr–O": 2.58}, "neighbours": {"Sr1, Sr2, Sr3, Sr4 and Sr5": "12 O at 2.58 to 3.04 Å [SrO₁₂ cuboctahedron]", "Mg1, Mg2 and Mg3": "6 O at 2.06 to 2.07 Å [MgO₆ octahedron]", "W1 and W2": "6 O at 1.92 Å [WO₆ octahedron]", "Mo": "6 O (4 at 1.91 and 2 at 1.92 Å) [MoO₆ octahedron]", "O1, O2, O5, O7, O11, O12 and O13": "1 W at 1.92 Å, 1 Mg at 2.06 Å and 4 Sr at 2.58 to 3.04 Å", "O3, O4, O10, O14 and O15": "1 W at 1.92 Å, 1 Mg at 2.06 Å and 4 Sr (2 at 2.58 to 2.65 and 2 at 2.97 to 3.04 Å)", "O6 and O8": "1 Mo at 1.91 to 1.92 Å, 1 Mg at 2.06 to 2.07 Å and 4 Sr at 2.58 to 3.03 Å", "O9": "1 Mo at 1.91 Å, 1 Mg at 2.06 Å and 4 Sr (1 at 2.61, 1 at 2.62 and 2 at 2.99 Å)"}, "shortest_distances_of_other_pairs_Å": {"Sr–Mg": 3.41, "Sr–Mo": 3.41, "Sr–W": 3.42, "Sr–Sr": 3.91, "Mg–W": 3.93, "Mg–Mo": 3.94}, "lowest_mixture_of_other_formulas": [{"formula": "Sr2MgWO6", "space_group": "I4/m", "share_of_atoms": 0.75, "formation_energy_eV_per_atom": -3.019, "structure_is_from": "the Materials Project"}, {"formula": "Sr10Mg5WMo4O30", "space_group": "P-1", "share_of_atoms": 0.25, "formation_energy_eV_per_atom": -2.922, "structure_is_from": "the Materials Project"}], "energy_above_that_mixture_meV_per_atom": 0}, "structure": {"cell": {"a": 5.57, "b": 5.598, "c": 23.02, "alpha": 89.6, "beta": 83.1, "gamma": 60.28}, "sites": [["Sr", "2i", 0.0988, 0.4509, 0.3505], ["Sr", "2i", 0.1007, 0.9494, 0.8501], ["Sr", "2i", 0.2997, 0.8506, 0.5492], ["Sr", "2i", 0.3007, 0.3493, 0.0502], ["Sr", "2i", 0.4993, 0.2508, 0.7498], ["Mg", "1a", 0, 0, 0], ["Mg", "2i", 0.1999, 0.4, 0.2002], ["Mg", "2i", 0.3996, 0.8002, 0.3998], ["W", "2i", 0.2001, 0.8999, 0.6999], ["W", "2i", 0.4, 0.3, 0.8999], ["Mo", "1g", 0, 0.5, 0.5], ["O", "2i", 0.0116, 0.2427, 0.7463], ["O", "2i", 0.0398, 0.2142, 0.2577], ["O", "2i", 0.0591, 0.9372, 0.3557], ["O", "2i", 0.1403, 0.4628, 0.8444], ["O", "2i", 0.1604, 0.1856, 0.9425], ["O", "2i", 0.1866, 0.158, 0.4535], ["O", "2i", 0.2113, 0.6428, 0.9464], ["O", "2i", 0.2388, 0.6139, 0.4572], ["O", "2i", 0.2615, 0.3362, 0.555], ["O", "2i", 0.3403, 0.8626, 0.0445], ["O", "2i", 0.3604, 0.5856, 0.1426], ["O", "2i", 0.3884, 0.5571, 0.6534], ["O", "2i", 0.4114, 0.0427, 0.1465], ["O", "2i", 0.4402, 0.0139, 0.6573], ["O", "2i", 0.4596, 0.7373, 0.7554]], "relaxed_in": "r²SCAN", "before_relaxation": {"source": "a calculated one from the Materials Project", "space_group": "P-1", "cell": {"a": 5.661, "b": 5.672, "c": 23.358, "alpha": 89.77, "beta": 83.13, "gamma": 60.28}, "sites": [["Sr", "2i", 0.0992, 0.4506, 0.3508], ["Sr", "2i", 0.1006, 0.9495, 0.8498], ["Sr", "2i", 0.2998, 0.8501, 0.5496], ["Sr", "2i", 0.3006, 0.3495, 0.0498], ["Sr", "2i", 0.4994, 0.2505, 0.7502], ["Mg", "1a", 0, 0, 0], ["Mg", "2i", 0.2, 0.4, 0.2001], ["Mg", "2i", 0.4001, 0.8, 0.3998], ["W", "2i", 0.2, 0.9, 0.7001], ["W", "2i", 0.3999, 0.3, 0.9], ["Mo", "1g", 0, 0.5, 0.5], ["O", "2i", 0.0141, 0.2482, 0.7452], ["O", "2i", 0.041, 0.2089, 0.2556], ["O", "2i", 0.0617, 0.9405, 0.3557], ["O", "2i", 0.1382, 0.4596, 0.8444], ["O", "2i", 0.1589, 0.191, 0.9445], ["O", "2i", 0.1856, 0.1525, 0.4548], ["O", "2i", 0.2141, 0.6483, 0.9453], ["O", "2i", 0.2403, 0.609, 0.4556], ["O", "2i", 0.2615, 0.3408, 0.5553], ["O", "2i", 0.3383, 0.8595, 0.0445], ["O", "2i", 0.3589, 0.591, 0.1445], ["O", "2i", 0.3861, 0.5514, 0.6546], ["O", "2i", 0.414, 0.0485, 0.1453], ["O", "2i", 0.4412, 0.009, 0.6554], ["O", "2i", 0.4615, 0.7406, 0.7555]]}}, "notes_on_the_results": {"notes": ["Through its 12 O, Sr1 shares faces with 6 Sr, 4 Mg, 3 W and 1 Mo, and corners with 12 Sr. Through their 12 O, Sr2, Sr4 and Sr5 each share faces with 6 Sr, 4 Mg and 4 W, and corners with 12 Sr. Through its 12 O, Sr3 shares faces with 6 Sr, 4 Mg, 1 W and 3 Mo, and corners with 12 Sr. Through their 6 O, Mg1 and Mg2 each share faces with 8 Sr, and corners with 6 W. Through its 6 O, Mg3 shares faces with 8 Sr, and corners with 3 W and 3 Mo. Through its 6 O, each W shares faces with 8 Sr, and corners with 6 Mg. Through its 6 O, Mo shares faces with 8 Sr, and corners with 6 Mg.", "The formation energy is relative to fcc Sr (ferromagnetic in r²SCAN, unlike the real metal; the moments lower that metal by about 8 meV per Sr atom), hcp Mg, bcc W, bcc Mo and O₂ molecules.", "No moments survive from a start with parallel spins.", "Whether the band gap is direct is left open, since the calculated cell is nearly 5 copies of a smaller one, whose bands it folds together."]}, "run_times": {"relaxation_and_ground_state": ["The learned potential PET-MAD, first guess at the structure, which DFT may not use (50 atoms): 19 s on 4 vCPUs (AMD EPYC).", "r²SCAN single point, 2 runs (50 atoms, 16 k-points): 47 s and 88 s (spin-polarised) on 4 vCPUs (Intel Xeon 6975P-C).", "r²SCAN single point (50 atoms, 70 k-points): 3 s on one H100 GPU.", "r²SCAN relaxation (50 atoms, 16 k-points, 5 steps): 14 s on 16 vCPUs (AMD EPYC).", "r²SCAN single point with band energies, 2 runs (50 atoms, 16 k-points): 32 s (bands at 30 k-points) and 52 s (bands at 75 k-points) on 16 vCPUs (Intel Xeon).", "r²SCAN single point with band energies (50 atoms, 16 k-points, bands at 66 k-points): 2.2 min on 4 vCPUs (Intel Xeon 6975P-C).", "r²SCAN+SOC single point with band energies (50 atoms, 16 k-points, bands at 13 k-points): 5 s on one H100 GPU.", "Together these used 45 vCPU-minutes and 8 s of an H100."]}}